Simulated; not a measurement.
{"material": "amorphous SiO₂/largely crystalline HfO₂ with an oxide layer of 50% La and 50% Y", "family": "dipole layers between amorphous silica and largely crystalline hafnia", "design": {"dopant": "Y", "codopant": "La", "share": 50}, "added_cations_1e14_per_cm2": {"La": 3.63, "Y": 3.63}, "method": "Learned potentials made this structure. NEP89 quenched the two films, and PET-MAD relaxed them, and then, with every mass set to 25 u, melted the middle of the stack at 5000 K, held it at 3200 K for 4.5 ps, cooled it to 1400 K in 9 ps and then to 100 K, and relaxed it. r²SCAN in our DFT code at 500 eV (PAW, Γ point, dipole correction) then relaxed it for up to 12 steps, towards 0.12 eV/Å. Atoms tagged 0 stayed where the potentials put them, and those tagged 2 moved as one body. The undoped stacks' and crystalline oxides' values were calculated beforehand in our DFT code, with the same PAW files. A threshold shift is the vacuum step of a blank, which is the same stack with a layer of HfO₂, less this stack's.", "check_against_measurements": {"summary": "This method missed its check against measured shifts twice. At first, against the stack with no layer, only three of La, Al, Y, Mg and Sc had the right sign, where four were asked. The blank was brought in after that, and Ti, Ta, Sr and three lanthanides were tried, the last with Y standing in for them in the melt. Differences between layers were then 0.32 V off (root mean square), where 0.25 was allowed and predicting no change gives 0.44. Against the blank, ten of the 11 shifts were too negative, and two of the three measured as positive weren't reproduced. The most negative shift was about twice the largest reported for it, and for the four new elements with negative measured shifts, differences were no better than predicting none. So the check supports a large change's direction, and not its size. Most measured doses are unknown, and two values are inferred from abstracts. The other elements, and the gap, thickness and energy, are unchecked.", "properties": {"threshold shift": {"bar": "missed, with differences between layers 0.32 V off, where 0.25 was allowed and predicting no change gives 0.44, and two of three measured positive shifts not reproduced", "least_change_taken_as_resolved": "0.75 V"}}}, "limits": "There is no silicon channel, gate metal or fixed charge, and the layer was put at the interface by hand. The potentials have no explicit long-range electrostatics. PET-MAD's energies favour large dipoles more than r²SCAN's do, so it probably exaggerates differences between layers. The slab's free faces can set its gap. The melt's height is fixed by an assumed volume for each oxide, which the added thickness mostly repeats.", "zero_of_the_shifts": "The blank only adds HfO₂ to HfO₂, which should shift nothing, yet its vacuum step lies 0.26 ± 0.05 V from that of the stack with no layer, for an unknown cause. So the zero of these shifts is unsure by about that much, and those from the blank were mostly more negative than the measured ones.", "cells": 127, "threshold_shift_V": {"mean": -0.47, "standard_error": 0.073}, "added_thickness_angstrom": {"mean": 2.776, "standard_error": 0.024}, "slab_gap_r2SCAN_plus_HSE06_opening_eV": {"mean": 4.976, "standard_error": 0.053}, "energy_per_cation_from_crystalline_oxide_eV": {"mean": -0.273, "standard_error": 0.033}, "single_cells_shifts_V": [-0.12, -0.96, 0.29, -0.36, 0.47, 1.09, -0.06, -0.86, 0.16, -1.32, -0.37, -1.0, -1.89, -1.98, 0.13, 0.72, -1.23, -2.66, 0.48, -0.8, -0.99, -0.5, -1.65, -1.72, -0.37, 0.27, 0.04, -1.54, -1.18, -0.8, 0.28, -0.69, -0.92, 0.12, 0.69, -0.84, -0.52, 0.24, -0.55, -1.44, -0.05, -0.05, -0.84, -0.9, 0.53, -0.35, 0.48, 1.07, 0.52, -0.64, -0.2, -0.98, -2.44, 0.1, 0.8, 0.89, -0.49, 0.05, 0.2, -1.04, 0.15, -0.04, -0.45, -0.54, -0.59, -0.76, -1.19, 0.03, 0.24, -2.0, -1.29, -0.11, 0.4, -0.19, -0.19, -0.66, 1.65, -1.2, -1.75, 0.2, -1.38, -0.88, -2.03, -0.15, -0.27, -2.49, 0.05, -0.54, -1.0, -0.67, -1.01, -0.1, 0.63, 0.81, 0.71, 0.16, -0.73, -0.02, -0.75, -0.41, -1.78, 0.53, 0.05, -0.7, -2.16, -0.23, -0.98, -1.21, -0.53, 0.21, -0.68, -2.1, -0.63, -0.52, -0.86, -0.06, -0.41, -0.64, -0.88, 1.1, -0.87, -0.26, -0.47, -1.46, -0.29, 0.05, 0.11], "report": "Means over 127 cells, each ± its standard error. Of its oxygens, 46% also bind Si and 56% Hf. Its depths have a standard deviation of 2.0 Å.\nY: effective coordination number 5.2, with Y–O bonds of 2.26 Å. Of its oxygens, 45% also bind Si and 56% Hf. Its depths have a standard deviation of 2.2 Å.\nAgainst the stack with no layer, Si–O–Si bridges change by −2.7 ± 0.2 a cell, and oxygens on just one Si by +5.4 ± 0.4. Against the blank, whose HfO₂ itself opens about two bridges, they change by −0.6 ± 0.2 and +1.3 ± 0.4.\nThickness added to the stack with no layer: +2.78 ± 0.02 Å. The melt was held 2.87 Å taller, by an assumed 39.5 Å³ for each added cation with its oxygen, so this thickness mostly repeats an input.\nGap of the whole slab: 4.98 ± 0.05 eV, against 5.09 in the blank. It is r²SCAN's mean of 3.94 eV, plus the 1.04 eV that HSE06 adds in 4 of the cells.\nIn r²SCAN the highest filled state lies 94% on O, with 28% in the two unmelted outer layers. In r²SCAN the lowest empty state lies 43% on O, 39% on Hf, 11% on La, with 57% in the two unmelted outer layers. A state's shares are as our DFT code divides it among the atoms, and another division would give other shares.\nEnergy to take in a cation from La₂O₃ (space group 164, relaxed in r²SCAN in VASP) and Y₂O₃ (space group 206, relaxed in r²SCAN in VASP): −0.27 ± 0.03 eV. It includes what the fast quench leaves in the glass.\nr²SCAN's root mean square force on the melted atoms was 0.18 eV/Å before it relaxed them. The largest force left in a cell has a median of 0.10 eV/Å, and is at most 12.21.", "run_times": ["melt and quench of 2 cells with the learned potential PET-MAD, 64 runs (164 atoms): 2,555 to 6,030 s each on 4 vCPUs (AMD EPYC, Intel Xeon).", "r²SCAN relaxation in our DFT code, 128 runs (164 atoms): 91 to 1,056 s each on 16 vCPUs (AMD EPYC, Intel Xeon).", "HSE06 single point in our DFT code, 4 runs (164 atoms): 394 to 1,043 s each on 16 vCPUs (AMD EPYC, Intel Xeon)."]}